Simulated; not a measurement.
{"material": "amorphous La₂Hf₂O₇", "defect": "interstitial F", "method": "These results are calculated by density functional theory, in the hybrid HSE06 unless a key names another functional. The film is modelled by 6 periodic cells, with no surface, which were chosen from 8 for a low energy and a wide gap. First the learned potential PET-MAD-S 1.6 quenched them from the melt at about 80 K/ps, with springs to keep hot anions from pairing. r²SCAN then aged each by keeping whichever of over 100 local disturbances lowered it, and r²SCAN+rVV10 relaxed it to zero stress. Plain r²SCAN then relaxed its atoms once more. Each site is a random hollow of a cell. The film only relaxes about the defect, and isn't melted or annealed with it, so an impurity that was there during growth may be bonded otherwise. The search can move the defect by a bond or more, and to another place at each charge. Our plane-wave PAW DFT code relaxed each charge at fixed volume and spin, first in r²SCAN (500 eV) from distorted starts and from the neighbouring charges' structures, and then in HSE06 (450 eV) from the best of those, at Γ. Spin–orbit coupling and zero-point motion are left out. Charged cells have Kumagai and Oba's correction, and vertical levels that of Gake et al., both in our own code, with the film's dielectric constants from perturbation theory in r²SCAN, at Γ in one to three of its cells.", "known_error": "In our tests, mostly on vacancies, H and main-group guests in oxides and nitrides, a site's thermodynamic level in HSE06 moved by 0.05 eV in VASP at the same structures (root mean square), by 0.2 in a cell four times as large, and by 0.2 with 60% more starts, which moved a mean of six sites by 0.1. Most hardly moved, and a few by 1 eV or more. Those starts moved HSE06's vertical levels by 0.4 eV, and formation energies in both HSE06 and r²SCAN by 0.2, apart from two sites in Si₃N₄. Where we compared them, HSE06's gaps of such cells lay from about 1.5 eV under measured ones (SiO₂ and AlN) to about 1 over (Nb₂O₅), so whether a level near an edge is in a real film's gap isn't settled.", "check_against_measurements": "In HSE06, eleven vertical levels in amorphous oxides were 0.9 eV from measured absorption, photoemission and detrapping energies (root mean square), which misses our bar of 0.6, though an absorption also has the attraction that these leave out. The error in a change was 1.2 eV, against 2.1 for predicting none. HSE06's thermodynamic levels in two silicate glasses failed against redox potentials in melts: under 80% of pairs were in order, and changes were worse than predicting none. A melt compensates each charge and these cells don't, and the errors follow the defect's charge, by about 1 eV for each unit.", "definitions": "A level is the Fermi level at which two relaxed charges are equal in energy, whatever barrier lies between them. A vertical level keeps the atoms of its first charge, and has no attraction between electron and hole. Each method's edges are its own highest filled and lowest empty levels of the same cell with nothing added. They can be tail states, and they and the film's own traps can lie on the miscoordinated atoms that a fast quench leaves. U is the level at which a charge gains an electron less that at which it loses one. It is given only at sites where every carrier is on or beside the defect, so its mean needn't be the difference of the mean levels. A carrier counts as spread if under about half of it lies in a sphere of 15 atoms' volume. So small a cell can't hold a shallow, hydrogen-like state. A state with no unpaired electron is spin-restricted. Each method has its own state of each charge, which is the lowest that it found, except that one with a spread carrier has to be 0.7 eV lower to count, and one with a carrier trapped elsewhere 0.5 eV. Charges that weren't tried can be lower, as the film itself can trap further carriers. A bond is any contact within 0.45 Å of the covalent radii's sum that no third atom bridges at over 80°. Formation energies have the Fermi level at the method's own valence edge, and exchange atoms with F₂ molecules. They leave out what the glass itself gained, where undoing the defect shows a gain. An atom's spin or share is that in its Voronoi cell.", "charges_tried": ["0", "−1"], "site": "2 of 6", "place_angstrom": [5.08, 2.97, 8.93], "the_host_cells_atoms_by_number_of_bonds_in_r2scan": {"Hf": {"5": 1, "6": 17, "7": 2}, "La": {"6": 1, "7": 10, "8": 9}, "O": {"3": 13, "4": 55, "5": 2}}, "structure_before_relaxing_made_from_the_r2scan_host": {"lattice_angstrom": [[11.857, -0.414, -0.099], [-0.416, 11.596, -0.217], [-0.102, -0.222, 11.508]], "positions_angstrom": {"Hf1": [1.47, 8.93, 4.31], "Hf2": [7.55, 11.41, 9.26], "Hf3": [2.29, 0.39, 5.08], "Hf4": [8.25, 9.56, 6.83], "Hf5": [4.91, 8.23, 5.99], "Hf6": [11.11, 3.63, 7.07], "Hf7": [2.68, 2.45, 7.59], "Hf8": [8.72, 3.78, 10.34], "Hf9": [5.84, 8.78, 2.05], "Hf10": [3.91, 6.33, 3.32], "Hf11": [2.47, 0.66, 10.66], "Hf12": [2.04, 5.89, 6.21], "Hf13": [1.35, 3.38, 4.1], "Hf14": [3.97, 5.89, 11.33], "Hf15": [1.48, 6.65, 9.42], "Hf16": [10.89, 9.5, 9.53], "Hf17": [10.26, 7.0, 11.41], "Hf18": [7.69, -0.51, 4.3], "Hf19": [4.22, 3.43, 1.7], "Hf20": [9.77, 8.72, 3.21], "La21": [5.21, -0.06, 6.84], "La22": [10.74, 7.18, 7.08], "La23": [10.96, 1.38, 10.07], "La24": [7.7, 6.03, 5.31], "La25": [7.95, 2.4, 7.23], "La26": [4.32, 0.1, 2.28], "La27": [1.73, 8.95, 0.97], "La28": [7.31, 5.66, 1.47], "La29": [10.96, 5.64, 3.89], "La30": [11.07, 0.12, 6.3], "La31": [4.85, 9.31, 10.22], "La32": [5.19, 2.8, 4.82], "La33": [0.51, 0.69, 2.02], "La34": [8.5, 10.74, 0.86], "La35": [9.25, 2.46, 13.62], "La36": [2.11, 9.68, 7.72], "La37": [7.42, 7.18, 9.24], "La38": [0.96, 4.46, 0.63], "La39": [5.74, 2.06, 10.44], "La40": [5.1, 4.9, 7.87], "O41": [9.47, 7.31, 1.72], "O42": [0.18, 6.56, 11.34], "O43": [2.83, 4.45, 7.37], "O44": [2.36, 5.15, 4.14], "O45": [7.68, 3.36, 12.08], "O46": [3.18, 9.29, 5.47], "O47": [6.01, 6.85, 7.01], "O48": [8.44, 7.58, 7.09], "O49": [0.46, 4.56, 5.57], "O50": [6.06, 12.42, 8.31], "O51": [9.37, 10.76, 10.06], "O52": [0.77, 7.41, 5.57], "O53": [10.29, 9.56, 7.52], "O54": [0.75, -0.14, 9.64], "O55": [4.74, 2.51, 7.17], "O56": [2.75, 0.4, 7.08], "O57": [2.85, 7.63, 10.77], "O58": [10.05, 2.2, 6.11], "O59": [8.96, -0.02, 7.62], "O60": [8.43, 0.64, 2.88], "O61": [0.64, 10.4, 5.58], "O62": [9.88, 5.11, 6.14], "O63": [6.47, 9.71, 5.75], "O64": [8.68, 4.9, 3.2], "O65": [0.57, 1.38, 4.38], "O66": [9.73, 7.69, 9.58], "O67": [5.12, 4.34, 0.11], "O68": [0.5, 8.48, 9.04], "O69": [8.51, 1.71, 10.03], "O70": [-0.65, 9.48, 0.07], "O71": [7.18, 9.48, 8.64], "O72": [-0.2, 3.97, 2.82], "O73": [-0.09, 8.36, 3.09], "O74": [9.03, 10.28, 4.98], "O75": [2.38, 5.06, 10.33], "O76": [3.85, 6.52, 5.47], "O77": [6.32, 11.29, 10.86], "O78": [8.59, 5.75, 10.93], "O79": [9.68, 7.43, 4.75], "O80": [12.14, 5.31, 7.94], "O81": [10.36, 10.38, 2.35], "O82": [3.57, -0.82, 9.81], "O83": [5.65, 10.54, 3.06], "O84": [0.52, 2.46, 7.78], "O85": [4.5, 9.31, 7.7], "O86": [6.87, 8.73, 0.28], "O87": [2.62, 2.49, 5.44], "O88": [9.87, 3.48, 8.65], "O89": [2.58, 7.15, 7.83], "O90": [4.27, 9.59, 1.01], "O91": [10.33, 0.79, 12.39], "O92": [1.82, 11.26, 0.56], "O93": [6.94, 0.99, 5.46], "O94": [1.8, 10.71, 3.19], "O95": [10.45, 3.43, 11.41], "O96": [7.0, 3.92, 9.13], "O97": [7.82, 9.27, 2.79], "O98": [5.08, 6.91, 1.48], "O99": [4.06, 1.74, 0.41], "O100": [5.15, 4.68, 3.15], "O101": [6.73, 4.14, 6.11], "O102": [5.57, 7.63, 3.92], "O103": [2.45, 2.71, 2.51], "O104": [5.44, 2.16, 2.59], "O105": [2.64, 7.91, 2.95], "O106": [3.31, 2.07, 9.43], "O107": [3.05, 5.3, 1.53], "O108": [5.27, 6.45, 9.89], "O109": [12.99, 1.82, -0.18], "O110": [3.8, 12.15, 4.46], "F111": [5.08, 2.97, 8.93]}}, "gap_in_hse06_ev": 5.18, "gap_in_r2scan_ev": 4.05, "levels": [{"charges": "0/−1", "above_valence_edge_in_hse06_ev": 0.95, "below_conduction_edge_in_hse06_ev": 4.24, "above_valence_edge_in_r2scan_ev": 0.29, "notes_on_hse06": ["Here the spin changes on the atoms beside the F, and hardly on the F itself."]}], "vertical_levels": [{"from_charge": "0", "to_charge": "−1", "above_valence_edge_in_hse06_ev": 2.89, "below_conduction_edge_in_hse06_ev": 2.29}], "states_in_hse06": [{"charge": "0", "unpaired_electrons": 1, "carriers": "on or beside the defect", "lowest_of_the_charges_tried_at_fermi_levels": "below 0.95 eV", "formation_energy_in_hse06_ev": -1.38, "formation_energy_in_r2scan_ev": -1.7, "bonds_of_the_added_F": "Hf at 2.29, La at 2.56, La at 2.60, La at 2.73 Å", "atoms_with_most_spin": [{"atom": "O96", "spin": 0.83, "from_the_added_atom_angstrom": 2.8, "bonds": "Hf at 2.15, La at 2.52, La at 2.71 Å"}], "other_minima": [{"uncorrected_energy_over_this_in_hse06_ev": 0.25, "unpaired_electrons": 1}], "unpaired_electrons_tried_in_either_method": [1], "starts": {"HSE06": 2, "r²SCAN": 18}, "largest_force_ev_per_angstrom": 0.026, "relaxed_positions_of_atoms_that_moved_over_0.15_angstrom": {"Hf8": [8.9, 3.86, 10.28], "La22": [10.64, 7.06, 7.22], "La39": [5.84, 2.02, 10.57], "La40": [5.01, 4.96, 7.78], "O66": [9.63, 7.87, 9.73], "O78": [8.58, 5.81, 11.07], "O88": [9.94, 3.12, 8.6], "O96": [9.2, 5.44, 8.84], "O108": [5.3, 6.31, 9.84], "F111": [6.91, 3.85, 9.14]}}, {"charge": "−1", "unpaired_electrons": 0, "lowest_of_the_charges_tried_at_fermi_levels": "above 0.95 eV", "formation_energy_in_hse06_ev": -0.43, "formation_energy_in_r2scan_ev": -1.41, "correction_included_in_hse06_ev": 0.01, "bonds_of_the_added_F": "Hf at 2.19, La at 2.28, La at 2.38 Å", "other_minima": [{"uncorrected_energy_over_this_in_hse06_ev": 0.22, "unpaired_electrons": 0}], "unpaired_electrons_tried_in_either_method": [0], "starts": {"HSE06": 2, "r²SCAN": 12}, "largest_force_ev_per_angstrom": 0.049, "relaxed_positions_of_atoms_that_moved_over_0.15_angstrom": {"Hf14": [4.01, 5.77, 11.21], "La39": [5.53, 2.26, 10.22], "La40": [5.1, 4.97, 7.62], "O67": [5.36, 4.4, 0.38], "O75": [2.19, 5.07, 10.41], "O82": [3.47, -0.97, 9.88], "O96": [7.11, 4.05, 9.05], "O100": [5.06, 4.63, 3.29], "O106": [3.24, 1.88, 9.37], "O108": [5.32, 6.7, 9.95], "F111": [4.36, 4.26, 9.67]}}]}